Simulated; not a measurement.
{"formula": "Ac3CuMn2O9", "space_group": "P-3m1", "property": "Bader charges", "method": {"name": "r²SCAN+U (U = 3 eV on Cu and 1.7 eV on Mn), with Bader's analysis of the density", "program": "our DFT code", "known_error": "In our tests on over 100 crystals, our DFT code's and VASP's mean charges of an element differed by 0.01 e in the median, and by about 0.3 e at most, in perchlorates, where our DFT code's match a calculation with all the electrons."}, "notes": ["A Bader charge is not an oxidation state: in a salt it's usually smaller, and in an alloy it also counts how the atoms share the space.", "Our own script averages the atoms' charges, and gives any maximum of the density on a bond between two like atoms of a non-metal or metalloid to those atoms.", "Electrons between the atoms, as in an electride, count as an atom's unless the density has a maximum there.", "The values leave out spin–orbit coupling.", "The remaining notes are on the crystal's structure and ground state.", "r²SCAN+U can choose the wrong magnetic order, or give one to a crystal that really has none."], "caution": "The crystal's structure or ground state is in some doubt; see the notes after the results.", "structure": {"cell": {"a": 5.573, "c": 6.837}, "sites": [["Cu", "1a", 0, 0, 0], ["Mn", "2d", "1/3", "2/3", 0.3329], ["Ac", "1b", 0, 0, 0.5], ["Ac", "2d", "1/3", "2/3", 0.8388], ["O", "3f", 0.5, 0, 0.5], ["O", "6i", 0.1725, 0.8275, 0.1748]], "relaxed_in": "r²SCAN+U (U = 3 eV on Cu and 1.7 eV on Mn)", "starting_structure": "a calculated one from the Alexandria database"}, "values": {"mean_charges_e": {"Cu": 1.09, "Mn": 1.89, "Ac": 2.29, "O": -1.31}, "mean_basin_volumes_Å3": {"Cu": 8.2, "Mn": 6.7, "Ac": 19.7, "O": 11.4}}, "ground_state": {"method": "r²SCAN+U", "program": "our DFT code", "energy_above_hull_meV_per_atom": 3, "magnetic_order": "ferrimagnetic"}, "notes_on_the_results": {"notes": ["The remaining notes are on the crystal's structure and ground state.", "The gap depends on the magnetic order: on the k-points of the final runs in r²SCAN+U, an order with opposed spins at +14.9 meV per Mn has a gap of about 0.4 eV, where the given order has none.", "The crystal comes out as a metal with its U, which suits insulators: a U favours moments, and an order of charges or orbitals that would open a gap can be missed."]}, "run_times": {"this_property": ["Our DFT code, r²SCAN+U single point with Bader charges (15 atoms, 1,152 k-points, spin-polarised): 42 s on 16 vCPUs (AMD EPYC)."]}}